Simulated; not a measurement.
{"formula": "SrIr2Al10", "space_group": "Cmcm", "property": "electric field gradients and quadrupole couplings", "method": {"name": "r²SCAN", "program": "dft", "known_error": "These runs use's own PAW data, which differ from the ground state's."}, "notes": ["The gradients are for atoms at rest. Vzz is the tensor's principal value of largest size. A coupling is the size of eQVzz/h, for the isotope's tabulated quadrupole moment Q (Stone, IAEA, INDC(NDS)-0833, 2021). A site's number counts its element's sites in the structure's order.", "Spin–orbit coupling is left out, which can move the gradients at and beside Ir. In our tests it moved some heavy elements' by next to nothing, and Bi's in Bi₂Se₃ by over half."], "caution": "Some of these results are doubtful; see the notes after them.", "structure": {"cell": {"a": 9.104, "b": 10.331, "c": 9.14}, "sites": [["Sr", "4c", 0, 0.1237, 0.25], ["Ir", "8d", 0.25, 0.25, 0], ["Al", "8e", 0.2246, 0, 0], ["Al", "8f", 0, 0.1619, 0.6027], ["Al", "8f", 0, 0.3798, 0.0537], ["Al", "8g", 0.1467, 0.628, 0.25], ["Al", "8g", 0.2256, 0.3664, 0.25]], "relaxed_in": "r²SCAN", "starting_structure": "a calculated one from the Alexandria database"}, "values": {"sites": {"Sr": {"Vzz_1e21_V_per_m2": -0.81, "asymmetry": 0.98, "isotope": "87Sr", "quadrupole_coupling_size_MHz": 6.0, "highest_NQR_line_MHz": 0.917}, "Ir": {"Vzz_1e21_V_per_m2": 6.47, "asymmetry": 0.58, "Vzz_axis": "at 21° to its shortest bond (to Al)", "isotope": "191Ir", "quadrupole_coupling_size_MHz": 128, "highest_NQR_line_MHz": 67.3}, "Al1": {"Vzz_1e21_V_per_m2": -3.61, "asymmetry": 0.02, "isotope": "27Al", "quadrupole_coupling_size_MHz": 12.8, "highest_NQR_line_MHz": 3.84}, "Al2": {"Vzz_1e21_V_per_m2": 2.24, "asymmetry": 0.21, "isotope": "27Al", "quadrupole_coupling_size_MHz": 7.95, "highest_NQR_line_MHz": 2.36}, "Al3": {"Vzz_1e21_V_per_m2": 2.45, "asymmetry": 0.13, "isotope": "27Al", "quadrupole_coupling_size_MHz": 8.67, "highest_NQR_line_MHz": 2.59}, "Al4": {"Vzz_1e21_V_per_m2": -0.92, "asymmetry": 0.32, "isotope": "27Al", "quadrupole_coupling_size_MHz": 3.27, "highest_NQR_line_MHz": 0.962}, "Al5": {"Vzz_1e21_V_per_m2": 2.67, "asymmetry": 0.36, "isotope": "27Al", "quadrupole_coupling_size_MHz": 9.47, "highest_NQR_line_MHz": 2.77}}}, "ground_state": {"method": "r²SCAN", "program": "dft", "energy_above_hull_meV_per_atom": 0, "magnetic_order": "none"}, "notes_on_the_results": {"notes": ["By Löwdin's projections in the DFT code, Ir's d orbitals hold 8.17 electrons, and dxy + dx²−y² − (dxz + dyz)/2 − dz² is +0.02, with z along the axis of Vzz. These counts move charge from anions to cations, so they compare only between sites with like neighbours, and to about 0.03 electron. A positive imbalance makes Vzz more positive, but uneven p orbitals, which aren't counted, often outweigh it.", "The gradient at Ir is less sure than the known error says.", "At Sr, Al1, Al2, Al3, Al4 and Al5, a coarser mesh of k-points may change the gradient by up to a quarter, or by 0.04 × 10²¹ V/m² where it is small.", "Where the asymmetry is near 1, Vzz's sign and axis say little."]}, "run_times": {"this_property": ["r²SCAN single point with electric field gradients (26 atoms, 256 k-points): 98 s on 4 vCPUs (Intel Xeon).", "r²SCAN single point with electric field gradients on a coarser k-mesh as a check (26 atoms, 128 k-points): 70 s on 4 vCPUs (Intel Xeon).", "r²SCAN single point (26 atoms, 240 k-points): 17 s on 16 vCPUs (AMD EPYC).", "Together these used 16 vCPU-minutes."]}}